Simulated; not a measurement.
{"formula": "GdAl0.125Sc0.875O3", "space_group": "Pnma", "property": "random alloy", "of": {"alloy": "GdAl1-xScxO3", "x": 0.875}, "method": {"name": "r²SCAN on a special quasirandom cell of 80 atoms, at 0 K and without the entropy of mixing; the gap is HSE06's without spin–orbit coupling, from that cell's highest filled level to its lowest empty one", "program": "The DFT code, and icet 4.0 for the arrangement"}, "notes": ["The gap is that of one small arrangement, whose outermost levels may lie on a few atoms, so it can differ in a larger cell.", "In our tests two codes' mixing energies differed by up to 1.3 meV per atom, which here would be 0.06 eV in the interaction parameter.", "r²SCAN can choose the wrong magnetic order for an end member, or give one to a crystal that really has none.", "The cell holds only 2 Al atoms, so it is a rough stand-in for a random alloy.", "The distances are means over each shared site's 6 nearest atoms.", "Our list of phases has no other structure of this formula, so none was compared."], "structure": {"cell": {"a": 5.713, "b": 7.876, "c": 5.449}, "sites": [["Gd", "4c", 0.0605, 0.25, 0.4828], [{"Al": 0.125, "Sc": 0.875}, "4a", 0, 0, 0], ["O", "4c", 0.4539, 0.25, 0.6167], ["O", "8d", 0.1962, 0.5611, 0.6944]], "relaxed_in": "r²SCAN", "starting_structure": "one between the relaxed GdAlO3 and GdScO3, both begun in the structure of GdAlO3, which is a measured one from the Crystallography Open Database"}, "values": {"band_gap_eV": 6.2, "mixing_energy_meV_per_atom": 11.0, "interaction_parameter_eV_per_shared_site": 0.505, "formation_energy_eV_per_atom": -3.762, "net_spin_moment_μB_per_atom": 0.0, "mean_sizes_of_spin_moments_in_atomic_spheres_μB": {"Gd": 6.85}, "density_g_per_cm3": 6.72, "volume_Å3_per_atom": 12.26, "volume_above_vegards_law_percent": 0.2, "mean_nearest_neighbour_distances_Å": {"Al–O": 1.97, "Sc–O": 2.1}}, "ground_state": {"method": "r²SCAN", "program": "dft", "energy_above_hull_meV_per_atom": 11}, "notes_on_the_results": {"notes": ["The cell's spins were started in the antiferromagnetic order that was found for GdScO3. No other start was tried, so a lower state may exist, and a real alloy's spins may be disordered. The mixing energy is taken from each end member's own lowest state, which for GdAlO3 is antiferromagnetic.", "The structure is the supercell's average, in GdAlO3's symmetry, and the atoms lie up to 0.17 Å from its sites. A learned potential took the relaxation's first steps, and DFT finished it.", "The formation energy is relative to ferromagnetic hcp Gd, hcp Sc (ferromagnetic in r²SCAN, unlike the real metal; the moments lower it by about 40 meV per atom), fcc Al and O₂ molecules."], "on_the_method": {"known_error": "In our tests on 19 crystals other than halides to which it gave over 6 eV, HSE06 missed the measured gap, mostly an edge of absorption, by 0.65 eV on average, and was usually too narrow."}}, "run_times": {"this_property": ["r²SCAN single point, 23 runs (20 atoms, spin-polarised): from 13 s (54 k-points, light settings) to 69 s (200 k-points) on 4 vCPUs, summing to 9.2 min.", "r²SCAN single point, 22 runs (spin-polarised): from 7 s (40 atoms, 3×3×3 k-mesh, light settings) to 5.1 min (80 atoms, 48 k-points) on 16 vCPUs (AMD EPYC), summing to 11 min.", "r²SCAN relaxation, 4 runs (spin-polarised): from 8 s (20 atoms, 54 k-points, 6 steps) to 2.5 min (80 atoms, 12 k-points, 5 steps) on 16 vCPUs (AMD EPYC), summing to 3.1 min.", "r²SCAN single point with band energies, 5 runs (spin-polarised): from 27 s (20 atoms, 150 k-points, bands at 4 k-points) to 11 min (80 atoms, 48 k-points, bands at 73 k-points) on 16 vCPUs (AMD EPYC), summing to 18 min.", "r²SCAN single point with band energies, 2 runs (20 atoms, 200 k-points, spin-polarised): 1.7 min (bands at 22 k-points) and 2.5 min (bands at 18 k-points) on 4 vCPUs (Intel Xeon Platinum 8488C).", "The learned potential PET-OMat, first guess at the structure, which DFT may not use (20 atoms): 7 s on 4 vCPUs (Intel Xeon).", "The learned potential PET-OMat, relaxations of the shaken end members, with the choice of their supercell (80 atoms): 28 s on 4 vCPUs (Intel Xeon).", "icet and the learned potential PET-OMat, search for a special quasirandom structure, and its relaxation to start DFT from (80 atoms): 34 s on 4 vCPUs (Intel Xeon).", "HSE06 single point (80 atoms, 8 k-points, spin-polarised): 3.1 min on 32 vCPUs (AMD EPYC).", "Together these used 11 vCPU-hours.", "Its runs, timed or not, include those on its pure end members."]}}